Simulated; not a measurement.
{"property": "migration barrier, by several methods", "host": "LiTaO3", "host_structure": "rhombohedral", "defect": "interstitial Ni", "charge": 0, "unpaired_electrons": 0, "definition": "The highest point of the lowest path that was found on which the guest can travel without end in at least one direction, counted from the defect's lowest form (a form is a relaxed local minimum), at a fixed charge and spin. As for diffusion in equilibrium, the path needn't pass through that form, though a guest that starts there has to get out of it first. The guest may take a host atom's site while that atom stays beside it (within 3.3 Å for the lowest form, unless the path has a lower one, and about 4.7 Å on the way, or 0.3 Å more in the larger cell). It leaves out the energy to form the defect, and any trapping at others. That path is r²SCAN's, for travel within the (0 0 1) plane. A rough first look in r²SCAN tried the charges +2, +1 and 0. This one was taken as the lowest of those over part of the gap. It needn't be the stable one at a given Fermi level.", "in_every_method": "The structures are r²SCAN's, in fixed supercells on the host's r²SCAN lattice, and the other methods' values are at those. A method shares the doubts of those that it builds on. There is no zero-point, thermal or spin–orbit term, and the two functionals have no added dispersion term. The values are for supercells with no spin polarisation, and a state with opposite moments on two parts of the defect can be lower.", "check_against_measurements": "The only measured barriers of interstitials in oxides were of H, Li and He in TiO₂, SnO₂ and In₂O₃. The methods agreed far better with each other than with those. The search can miss a lower form or path, which no later method would mend, and a measured barrier can include trapping or be along a harder direction.", "methods": [{"method": "r²SCAN", "program": "dft", "how": "Plane-wave PAW DFT, on the host's r²SCAN lattice, with the supercell fixed and all atoms free. Forms were relaxed from many starts and joined by climbing-image elastic bands, in r²SCAN at 420 eV, in 80 sites with one mean-value k-point. The search then went on from its low forms and hops in 250 sites with the Γ point. In all it took 130 relaxations and 106 bands in r²SCAN. r²SCAN's barrier is from single points on the deciding structures, at 520 eV with one mean-value k-point. Those runs were made earlier, and aren't among the times below.", "known_error": "It missed 5 measured barriers in oxides by 0.42 eV on average (at worst 1.16 too low).", "barrier_eV": 0.69}, {"method": "HSE06", "program": "dft", "how": "r²SCAN's value, plus the change from r²SCAN to HSE06 in self-consistent single points, in 80 sites at 520 eV with one mean-value k-point.", "known_error": "It missed 5 measured barriers in oxides by 0.44 eV on average (at worst 1.17 too low).", "barrier_eV": 0.76}, {"method": "RPA+ on r²SCAN's orbitals", "program": "dft", "how": "r²SCAN's value, plus the change from r²SCAN to exact exchange with random-phase correlation and a local short-range correction, evaluated once on r²SCAN's orbitals. That is for the whole cell of 80 sites at 500 eV, without the cores' correlation, at the one k-point (½, ½, 0).", "known_error": "It missed 5 measured barriers in oxides by 0.47 eV on average (at worst 1.16 too low). Another k-point moved its change by up to 0.24 eV in a test with a small gap, and by 0.03 or less in four others.", "barrier_eV": 0.59, "each_run_with_its_scf": ["15.1 minutes on 32 vCPUs, with 19 GiB", "14.3 minutes on 32 vCPUs, with 19 GiB"]}, {"method": "RPA+ on HSE06's orbitals", "program": "dft", "how": "HSE06's value, plus the change from HSE06 to exact exchange with random-phase correlation and a local short-range correction, evaluated once on HSE06's orbitals. That is for the whole cell of 80 sites at 500 eV, without the cores' correlation, at the one k-point (½, ½, 0).", "known_error": "It missed 5 measured barriers in oxides by 0.47 eV on average (at worst 1.16 too low). Other k-points moved its change by up to 0.05 eV in five hops in Si and Ge.", "barrier_eV": 0.61, "each_run_with_its_scf": ["20.2 minutes on 32 vCPUs, with 28 GiB", "21.1 minutes on 32 vCPUs, with 28 GiB"]}, {"method": "CCSD(T) embedded in RPA+", "program": "dft", "how": "The value in RPA+ on HSE06's orbitals, plus the change when coupled cluster with singles, doubles and perturbative triples replaces it for 76 electrons on and around 1 Ni, 1 Li and 7 O, in the same cell and at the same k-point. It keeps about 8 to 11 virtual natural orbitals for each occupied one, with an MP2 correction for more. The rest of the crystal stays in RPA+.", "known_error": "It missed 5 measured barriers in oxides by 0.46 eV on average (at worst 1.13 too low). A larger region or more virtual orbitals moved it by up to 0.03 eV in five simple closed-shell hops.", "barrier_eV": 0.68, "each_run_with_its_scf_and_rpa": ["71.7 minutes on 32 vCPUs, with 38 GiB", "68.6 minutes on 32 vCPUs, with 39 GiB"]}], "warnings_in_those_runs": {"correlation_precision": "With these settings, the correlated method runs partly below double precision."}, "structures": {"about": "r²SCAN's places in the smaller cell, in Å, of the atoms near the change, at the minimum and then at the saddle, where like atoms are paired by nearness. The saddle needn't lie beside the minimum, so the arrows needn't show a single hop, and an atom's periodic image may be nearer to the guest than the place that is shown. A star marks CCSD(T)'s region.", "unit_cell_ang": [[5.137, 0.0, 0.0], [-2.568, 4.449, 0.0], [0.0, 0.0, 13.802]], "supercell_ang": [[-5.137, 8.897, 0.0], [5.137, 8.897, 0.0], [-5.137, -2.966, -9.201]], "atoms": ["Ni* 0.00 0.00 0.00 → 0.88 0.64 0.05", "Li* -1.18 -0.88 1.90 → -1.20 -0.80 0.74", "O* 0.62 -1.07 -1.32 → 0.53 -0.93 -1.14", "O* -0.29 1.05 1.45 → -0.38 0.87 1.48", "O* -3.01 -0.79 1.30 → -3.05 -0.80 1.28", "O* -0.04 -2.45 1.33 → -0.09 -2.36 1.25", "O* -1.65 0.74 -1.06 → -1.77 0.67 -1.04", "O* 0.55 2.50 -1.01 → 0.59 2.41 -1.05", "O* -1.71 -2.21 3.51 → -1.72 -2.26 3.56", "Li 1.56 0.83 -1.82 → 1.63 0.78 -2.09", "O 2.36 -0.94 1.44 → 2.17 -0.79 1.30", "O -2.00 -2.03 -1.09 → -2.01 -2.01 -1.03", "O 0.49 -0.55 3.50 → 0.57 -0.53 3.61", "O -2.08 0.54 3.53 → -2.12 0.58 3.60", "Ta 1.50 0.65 2.16 → 1.48 0.79 2.34", "Ta -1.12 2.35 -0.03 → -1.08 2.16 0.00", "O 2.46 2.02 1.23 → 2.55 2.13 1.37", "Ta 1.51 -2.17 0.02 → 1.51 -2.21 -0.04", "Ta -1.10 -0.73 4.62 → -1.10 -0.74 4.54", "O 3.41 0.70 -1.05 → 3.38 0.70 -1.03", "Ta -1.11 -0.72 -2.40 → -1.09 -0.72 -2.39", "Ta -1.10 -3.76 2.26 → -1.08 -3.69 2.21", "Ta -3.59 -2.19 -0.08 → -3.65 -2.23 -0.10", "Li -3.67 -2.21 2.92 → -3.65 -2.20 2.91", "Ta -3.69 0.77 2.23 → -3.68 0.74 2.23", "O -2.70 -3.50 1.25 → -2.72 -3.49 1.25", "Li 1.49 -2.24 2.98 → 1.51 -2.19 2.94", "Li 1.48 3.72 0.62 → 1.50 3.72 0.63", "Li -1.03 2.21 2.99 → -1.10 2.20 2.97", "O -2.72 2.08 1.22 → -2.71 2.08 1.26"]}, "run_times": ["r²SCAN single point, in the DFT code, 2 runs (81 atoms): 10 to 11 s each on 16 vCPUs (AMD EPYC).", "HSE06 single point, in the DFT code, 2 runs (81 atoms): 41 to 42 s each on 16 vCPUs (AMD EPYC).", "RPA+ single point on r²SCAN's orbitals, in the DFT code, 2 runs (81 atoms): 863 to 910 s each on 32 vCPUs (AMD EPYC).", "RPA+ single point on HSE06's orbitals, in the DFT code, 2 runs (81 atoms): 1,211 to 1,271 s each on 32 vCPUs (AMD EPYC).", "CCSD(T) within RPA+ single point on HSE06's orbitals, in the DFT code, 2 runs (81 atoms): 4,119 to 4,305 s each on 32 vCPUs (AMD EPYC)."]}